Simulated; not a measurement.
{"formula": "Li2RuF6", "space_group": "P4_2/mnm", "property": "relaxed structure and formation energy", "method": {"name": "r²SCAN", "program": "dft", "known_error": "On oxides and halides in our tests, it missed measured formation enthalpies by 0.07 eV per atom and volumes by 1% on average. Its competing phases and elements may have used any of our builds. Put on one zero, their energies agreed within 0.13 meV per atom in nine of ten, but about one magnetic run in fifty ended in another state."}, "notes": ["A learned potential took the relaxation's first steps, and DFT finished it. No distortion of lower symmetry was looked for, except any that an order of spins or orbitals brings, so the crystal may be unstable against one.", "The hull is built from a list of measured and predicted phases of these elements, in the same method. Most of those were relaxed by a learned potential and then loosely by DFT, which in a few left the potential's cell as it was.", "In our tests the cohesive energies of 22 transition metals missed by 0.4 eV per atom on average, and a compound carries its elements' errors in proportion.", "A label such as F1 counts that element's sites, in the structure's order.", "The formation energy is relative to bcc Li, hcp Ru and F₂ molecules.", "Our list of phases has no other structure of this formula, so none was compared.", "Its gap is called direct or indirect in the zone of the magnetic cell, which is twice as large as the crystal's primitive cell and folds its bands.", "The calculation leaves out spin–orbit coupling, which is strong on Ru, and can change or remove the moments, and with them the order and any gap.", "r²SCAN can choose the wrong magnetic order, or give one to a crystal that really has none."], "caution": "Some of these results are doubtful; see the notes after them.", "structure": {"cell": {"a": 4.601, "c": 9.136}, "sites": [["Li", "4e", 0, 0, 0.3317], ["Ru", "2a", 0, 0, 0], ["F", "4f", 0.2907, 0.2907, 0], ["F", "8j", 0.3039, 0.3039, 0.3392]], "relaxed_in": "r²SCAN", "before_relaxation": {"source": "a calculated one from the Materials Project", "space_group": "P4_2/mnm", "cell": {"a": 4.58, "c": 9.094}, "sites": [["Li", "4e", 0, 0, 0.3316], ["Ru", "2a", 0, 0, 0], ["F", "4f", 0.2929, 0.2929, 0], ["F", "8j", 0.303, 0.303, 0.3379]]}}, "values": {"formation_energy_eV_per_atom": -2.573, "energy_above_hull_meV_per_atom": 0, "cohesive_energy_eV_per_atom": 4.21, "band_gap_eV": 0.78, "gap_is_direct": false, "least_direct_gap_eV": 0.81, "density_g_per_cm3": 3.93, "volume_Å3_per_atom": 10.74, "magnetic_order": "antiferromagnetic", "kind_of_order_is_decided_in_this_method": true, "net_moment_μB_per_formula_unit": 0.0, "dimensions_of_bonding": 3, "is_polar": false, "nearest_neighbours_Å": {"Ru–F": 1.89, "Li–F": 1.98}, "neighbours": {"Li": "6 F (2 at 1.98, 2 at 2.02 and 2 at 2.05 Å) [LiF₆ octahedron, angles 79 to 99°]", "Ru": "6 F (2 at 1.89 and 4 at 1.95 Å) [RuF₆ octahedron, angles 82 to 98°]", "F1": "1 Ru at 1.89 Å and 2 Li at 2.05 Å", "F2": "1 Ru at 1.95 Å and 2 Li at 1.98 and 2.02 Å"}, "shortest_distances_of_other_pairs_Å": {"Li–Ru": 3.03, "Li–Li": 3.07}, "lowest_mixture_of_other_formulas": [{"formula": "LiRuF6", "space_group": "R-3", "share_of_atoms": 0.444, "formation_energy_eV_per_atom": -2.339, "structure_is_from": "the Materials Project"}, {"formula": "LiRuF4", "space_group": "P2_1/c", "share_of_atoms": 0.333, "formation_energy_eV_per_atom": -2.308, "structure_is_by_analogy": true}, {"formula": "LiF", "space_group": "Fm-3m", "share_of_atoms": 0.222, "formation_energy_eV_per_atom": -3.171, "structure_is_from": "the Materials Project"}], "energy_above_that_mixture_meV_per_atom": -59}, "notes_on_the_results": {"notes": ["Through its 6 F, Li shares edges with 1 Li and 1 Ru, and corners with 4 Li (Li–F–Li 127°) and 4 Ru. Through its 6 F, Ru shares edges with 2 Li, and corners with 8 Li.", "The relaxed crystal is itself among the listed phases, one from the Materials Project, and the Materials Project or the COD lists a sample in its space group.", "Without a U, the gap in r²SCAN of a compound with moments on an open d shell can be several times too narrow."]}, "run_times": {"relaxation_and_ground_state": ["r²SCAN single point, 6 runs (18 atoms): from 9 s (75 k-points, spin-polarised) to 17 s (192 k-points, spin-polarised) on 4 vCPUs (AMD EPYC), summing to 74 s.", "r²SCAN single point, 5 runs (spin-polarised): from 7 s (36 atoms, 50 k-points, light settings) to 17 s (36 atoms, 64 k-points, light settings) on 16 vCPUs (AMD EPYC), summing to 55 s.", "r²SCAN relaxation (18 atoms, 100 k-points, spin-polarised, 7 steps): 9 s on 16 vCPUs (AMD EPYC).", "r²SCAN single point with band energies, 2 runs (36 atoms, 96 k-points, spin-polarised): 12 s (bands at 21 k-points) and 33 s (bands at 95 k-points) on 16 vCPUs (AMD EPYC).", "Together these used 34 vCPU-minutes."]}}